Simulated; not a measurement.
{"formula": "Cu2Mg11O13", "space_group": "C2/m", "property": "refractive index and optical absorption", "method": {"name": "r²SCAN by independent particles, moved to HSE06's gap, without excitons, local fields, phonons or spin–orbit coupling", "program": "dft", "known_error": "We have no test on magnets, and in our tests on 54 other crystals with direct gaps over 1.2 eV, it missed the refractive index measured below the gap by 3% on average."}, "notes": ["The onsets share the error of HSE06's gap. In our tests on nine magnetic oxides of copper, HSE06's gap was always wider than the measured one, by 1.4 eV on average.", "The remaining notes are on the crystal's structure and ground state.", "r²SCAN can choose the wrong magnetic order, or give one to a crystal that really has none."], "caution": "Some of these results are doubtful; see the notes after them.", "structure": {"cell": {"a": 38.923, "b": 4.165, "c": 3.002, "beta": 91.58}, "sites": [["Cu", "4i", 0.1537, 0, 0.1348], ["Mg", "2a", 0, 0, 0], ["Mg", "4i", 0.0764, 0, 0.0252], ["Mg", "4i", 0.231, 0, 0.2443], ["Mg", "4i", 0.3076, 0, 0.3008], ["Mg", "4i", 0.385, 0, 0.4298], ["Mg", "4i", 0.4617, 0, 0.4871], ["O", "2b", 0, 0.5, 0], ["O", "4i", 0.0382, 0, 0.5135], ["O", "4i", 0.1137, 0, 0.5236], ["O", "4i", 0.1937, 0, 0.7457], ["O", "4i", 0.2692, 0, 0.7585], ["O", "4i", 0.3463, 0, 0.8651], ["O", "4i", 0.4234, 0, 0.9716]], "relaxed_in": "r²SCAN", "starting_structure": "a calculated one from the Materials Project"}, "values": {"refractive_index_at_long_wavelengths": 1.8, "electronic_permittivity": 3.25, "refractive_index_at_589_nm": 1.85, "refractive_index_at_589_nm_by_polarisation": {"at 38° from c": 1.71, "at 36° from a": 1.79, "along b": 2.05}, "birefringence_at_long_wavelengths": 0.259, "birefringence_at_589_nm": 0.342, "abbe_number": 19, "onset_of_direct_absorption_at_1_per_μm_eV": 3.66, "onset_above_band_gap_eV": 0.05, "onset_of_direct_absorption_at_10_per_μm_eV": 3.68, "direct_absorption_at_589_nm_per_μm": 0, "efficiency_of_an_ideal_solar_cell_0.5_μm_thick_by_direct_absorption_percent": 0.6}, "ground_state": {"method": "r²SCAN", "program": "dft", "energy_above_hull_meV_per_atom": 29, "magnetic_order": "antiferromagnetic"}, "notes_on_the_results": {"notes": ["Every transition is moved up by 2.41 eV, which makes the least direct gap 3.66 eV, as in HSE06. The band gap in HSE06 is 3.62 eV, and without phonons nothing is absorbed between the two.", "The transition across r²SCAN's least direct gap is forbidden or nearly so: its Kane energy 2|p|²/m is under 0.01 eV. The first transition at that point whose mean Kane energy is 1 eV or more lies 0.71 eV higher. But absorption is strong just above that gap, so the transition across the least direct gap doesn't describe the edge.", "Some polarisation reaches 1 per μm at 3.66 eV, and at 4.81 eV all of them do, a spread of 1.14 eV. The first polarisation lies along b and the last at 12° from c, 90° apart. In between, the strongest absorption falls back to 0.00 per μm, at 3.97 eV.", "Up to 11 eV, the mean ε₂, smoothed, has peaks of 1.4 at 3.8 eV, 4.1 at 4.2 eV and 0.92 at 6.1 eV.", "The shift exceeds the gap that it corrects, so the strength of the absorption near the edge is uncertain. Where that absorption is strong, the index is uncertain too, even at long wavelengths. In a magnet one shift for all transitions is crude, and those within an ion's own shell, which colour many such crystals, are missing.", "The remaining notes are on the crystal's structure and ground state.", "The crystal's relaxation began in space group Immm with 26 atoms in the primitive cell, and didn't keep that symmetry.", "Against the structure on which the magnetic orders were first compared, the lowest one's relaxation strains the crystal by up to 3.4% and shifts atoms by up to 0.27 Å.", "Without a U, the gap in r²SCAN of a compound with moments on an open d shell can be several times too narrow."]}, "run_times": {"this_property": ["HSE06 single point with band energies (104 atoms, 6 k-points, bands at 3 k-points, spin-polarised): 2.8 min on 32 vCPUs (AMD EPYC).", "r²SCAN single point with independent-particle optics (104 atoms, 40 k-points, 241 empty bands, spin-polarised): 2.5 h on 32 vCPUs (AMD EPYC).", "r²SCAN single point with independent-particle optics (104 atoms, 40 k-points, 1 k-point for the optics, 123 empty bands, spin-polarised): 3.5 min on 16 vCPUs (AMD EPYC).", "Together these used 84 vCPU-hours."]}}